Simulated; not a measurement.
{"material": "amorphous SiO₂/largely crystalline HfO₂ with an oxide layer of 75% La and 25% Ba", "family": "dipole layers between amorphous silica and largely crystalline hafnia", "design": {"dopant": "La", "codopant": "Ba", "share": 25}, "added_cations_1e14_per_cm2": {"Ba": 1.81, "La": 5.44}, "method": "Learned potentials made this structure. NEP89 quenched the two films, and PET-MAD relaxed them, and then, with every mass set to 25 u, melted the middle of the stack at 5000 K, held it at 3200 K for 4.5 ps, cooled it to 1400 K in 9 ps and then to 100 K, and relaxed it. r²SCAN at 500 eV (PAW, Γ point, dipole correction) then relaxed it for up to 12 steps, towards 0.12 eV/Å. Atoms tagged 0 stayed where the potentials put them, and those tagged 2 moved as one body. The undoped stacks' and crystalline oxides' values were calculated beforehand in the DFT code, with the same PAW files. A threshold shift is the vacuum step of a blank, which is the same stack with a layer of HfO₂, less this stack's.", "check_against_measurements": "This method missed its check: for six elements, differences between mean shifts were 0.32 V off, where 0.25 was allowed and predicting no change gives 0.44. That supports a large change's direction, and not its size. The other quantities are unchecked. No measured shift was compared for Ba.", "limits": "There is no silicon channel, gate metal or fixed charge, and the layer was put at the interface by hand. The potentials have no explicit long-range electrostatics. PET-MAD's energies favour large dipoles more than r²SCAN's do, so it probably exaggerates differences between layers. The slab's free faces can set its gap. The melt's height is fixed by an assumed volume for each oxide, which the added thickness mostly repeats.", "note": "This is one small glass. Its step scatters from glass to glass by 0.6 to 1.2 V, depending on the layer, so only the mean of many is a prediction. A state's shares are as the DFT code divides it among the atoms, and another division would give other shares.", "zero_of_the_shifts": "The blank only adds HfO₂ to HfO₂, which should shift nothing, yet its vacuum step lies 0.26 ± 0.05 V from that of the stack with no layer, for an unknown cause. So the zero of these shifts is unsure by about that much, and those from the blank were mostly more negative than the measured ones.", "threshold_shift_of_all_cells_V": {"mean": -0.888, "standard_error": 0.074, "cells": 128, "mean_from_the_stack_with_no_layer": -0.624}, "r2SCAN": {"vacuum_step_hafnia_less_silica_eV": 0.443, "slab_gap_eV": 3.66, "highest_filled_state_shares": {"Si": 0.0, "O": 0.95, "Hf": 0.05, "La": 0.0, "Ba": 0.0}, "lowest_empty_state_shares": {"Si": 0.21, "O": 0.67, "Hf": 0.03, "La": 0.06, "Ba": 0.04}, "threshold_shift_V": -1.691, "largest_force_left_eV_per_angstrom": 0.119, "dopants": {"Ba": {"effective_coordination_number": 5.4, "oxygen_bond_angstrom": 2.717, "share_of_its_oxygens_on_Si": 0.69, "share_of_its_oxygens_on_Hf": 0.46}, "La": {"effective_coordination_number": 5.7, "oxygen_bond_angstrom": 2.437, "share_of_its_oxygens_on_Si": 0.11, "share_of_its_oxygens_on_Hf": 0.89}}, "Si_O_Si_bridges": 44, "oxygens_on_one_Si": 8, "O_O_bonds": 0}, "structure_from_the_learned_potentials": {"cell_angstrom": [10.5, 10.5, 30.0], "elements": "Si O O O O O O Si O Si O O Si O Si Si O O O O O O O Si O Si Si Si O Si O O Si O Si O O O Si Si O O O O O O Si Si O O O O O O Si Si O O O O O Si Si O O O O Si O Si O Si Hf O O Hf O O Hf Hf Hf O O Hf O O Hf O O O O O O Hf Hf O O Hf O O O O O O O O Hf O O Hf O O Hf Hf O O Hf O O O O O O Hf O Hf O O O Hf O O O Hf Hf Hf Hf O O O O O Hf Hf O La La O O O O La O Ba O La O O La O O La Ba", "tags": "1110101010101110100110010101011000111110100101100001110011010011010000012111122211122211212122121112111211122212212212112221211112122121212122221111111111111111111", "positions_angstrom": [[6.918, 4.275, 11.969], [1.467, 1.896, 12.194], [9.228, 6.588, 14.473], [4.388, 4.452, 6.337], [1.879, 7.711, 12.507], [7.135, 4.186, 6.27], [4.051, 1.787, 12.439], [8.097, 5.47, 6.646], [6.658, 2.781, 12.503], [2.338, 1.19, 6.082], [6.47, 1.192, 10.091], [5.652, 2.505, 7.715], [5.69, 7.595, 9.903], [7.022, 6.66, 10.083], [9.122, 6.305, 12.92], [0.326, 8.301, 8.707], [8.251, 10.062, 11.1], [5.387, 7.601, 8.315], [7.51, 8.94, 7.248], [6.136, 0.241, 12.506], [4.665, 6.685, 13.666], [2.685, 3.723, 8.05], [7.8, 0.941, 7.839], [1.57, 6.066, 12.802], [9.202, 10.196, 5.693], [5.541, 1.714, 12.998], [0.176, 9.542, 6.024], [4.365, 6.063, 12.171], [9.549, 5.746, 5.945], [2.781, 1.308, 11.509], [8.645, 7.661, 12.142], [5.148, 8.707, 6.053], [6.307, 1.23, 8.486], [0.181, 9.492, 7.639], [1.634, 8.909, 11.4], [5.467, 4.924, 11.883], [9.495, 8.236, 9.656], [4.542, 7.125, 10.94], [7.321, 5.254, 9.329], [5.132, 10.328, 6.309], [8.019, 5.104, 12.789], [1.743, 5.409, 6.11], [5.978, 4.854, 8.551], [0.036, 5.853, 12.197], [0.517, 6.892, 7.916], [3.245, 1.729, 9.991], [4.906, 6.204, 15.294], [0.481, 6.482, 6.342], [0.49, 7.967, 5.557], [2.345, 2.781, 5.624], [3.814, 0.568, 5.764], [9.519, 1.23, 16.186], [1.555, 8.48, 9.813], [1.522, 5.278, 14.191], [2.765, 4.144, 6.479], [6.256, 7.944, 6.984], [7.618, 4.134, 10.478], [5.967, 9.106, 10.377], [8.501, 5.274, 8.221], [3.51, 6.542, 16.075], [6.557, 0.323, 5.647], [7.849, 10.387, 6.577], [6.669, 10.362, 11.029], [0.118, 9.46, 11.717], [1.267, 0.123, 5.452], [0.872, 2.625, 9.488], [5.297, 0.058, 7.935], [2.272, 2.344, 8.795], [1.971, 1.234, 7.665], [5.749, 4.013, 7.161], [7.004, 6.656, 6.366], [9.252, 8.78, 11.161], [10.062, 2.27, 24.113], [2.318, 0.583, 20.942], [6.82, 2.511, 18.143], [1.035, 5.726, 20.397], [2.041, 9.974, 16.189], [3.664, 4.019, 24.539], [2.221, 7.517, 23.018], [4.812, 5.767, 24.105], [8.007, 1.108, 14.913], [5.735, 8.675, 18.723], [10.195, 4.02, 16.212], [10.06, 5.769, 24.121], [6.062, 5.768, 22.521], [6.104, 0.517, 24.487], [0.713, 1.891, 20.144], [3.091, 9.14, 19.261], [8.912, 7.52, 24.548], [7.224, 0.45, 20.798], [8.915, 0.526, 24.547], [10.141, 0.23, 20.764], [8.913, 4.018, 24.543], [4.81, 9.264, 24.111], [2.502, 1.118, 17.245], [0.811, 9.262, 22.536], [4.479, 1.03, 16.965], [5.504, 2.778, 16.465], [8.259, 9.914, 18.282], [0.855, 4.02, 24.486], [8.444, 7.524, 17.235], [7.716, 7.83, 20.849], [9.532, 2.479, 19.206], [3.339, 9.266, 22.724], [10.286, 8.438, 19.426], [1.969, 7.477, 20.906], [3.655, 3.826, 19.474], [8.591, 2.27, 22.724], [0.855, 0.519, 24.486], [7.477, 7.519, 23.014], [0.546, 6.757, 16.855], [3.663, 7.517, 24.538], [10.062, 9.268, 24.123], [9.361, 5.956, 16.364], [8.59, 9.271, 22.737], [3.336, 5.768, 22.722], [8.835, 2.945, 17.388], [0.818, 2.268, 22.53], [1.964, 3.919, 20.876], [9.788, 5.503, 19.791], [0.81, 5.772, 22.534], [3.342, 2.266, 22.729], [6.104, 4.024, 24.486], [6.781, 2.308, 20.144], [3.664, 0.515, 24.542], [8.651, 9.48, 20.176], [2.053, 2.569, 18.711], [4.083, 3.707, 17.52], [7.433, 3.948, 20.897], [7.478, 0.52, 23.019], [2.706, 10.12, 11.638], [8.589, 5.77, 22.733], [6.103, 7.514, 24.482], [6.974, 8.781, 17.147], [7.475, 4.02, 23.014], [1.32, 9.368, 20.323], [4.81, 2.267, 24.118], [1.043, 0.274, 18.619], [6.064, 2.274, 22.535], [9.149, 1.552, 13.399], [0.854, 7.52, 24.496], [6.065, 9.263, 22.529], [2.226, 4.017, 23.013], [2.227, 0.516, 23.015], [4.962, 5.358, 19.547], [3.954, 7.146, 18.416], [0.509, 2.64, 14.21], [2.088, 2.374, 15.777], [5.832, 7.367, 16.01], [5.57, 1.611, 14.59], [8.147, 4.84, 17.574], [10.5, 9.187, 17.15], [7.479, 2.807, 15.756], [4.181, 9.569, 14.816], [4.809, 2.17, 20.015], [2.032, 4.766, 16.512], [2.875, 5.448, 12.015], [5.308, 4.646, 15.364], [4.725, 10.148, 20.432], [7.106, 9.922, 15.525], [2.315, 5.457, 18.819], [7.519, 5.872, 19.663], [9.564, 2.006, 10.71]]}, "structure_after_r2SCAN": {"cell_angstrom": [10.5, 10.5, 30.0], "elements": "Si O O O O O O Si O Si O O Si O Si Si O O O O O O O Si O Si Si Si O Si O O Si O Si O O O Si Si O O O O O O Si Si O O O O O O Si Si O O O O O Si Si O O O O Si O Si O Si Hf O O Hf O O Hf Hf Hf O O Hf O O Hf O O O O O O Hf Hf O O Hf O O O O O O O O Hf O O Hf O O Hf Hf O O Hf O O O O O O Hf O Hf O O O Hf O O O Hf Hf Hf Hf O O O O O Hf Hf O La La O O O O La O Ba O La O O La O O La Ba", "tags": "1110101010101110100110010101011000111110100101100001110011010011010000012111122211122211212122121112111211122212212212112221211112122121212122221111111111111111111", "positions_angstrom": [[7.002, 4.333, 11.978], [1.545, 1.997, 12.161], [9.346, 6.699, 14.408], [4.388, 4.452, 6.337], [1.948, 7.798, 12.466], [7.135, 4.186, 6.27], [4.12, 1.843, 12.424], [8.097, 5.47, 6.646], [6.75, 2.814, 12.431], [2.338, 1.19, 6.082], [6.475, 1.216, 10.082], [5.652, 2.505, 7.715], [5.726, 7.631, 9.894], [7.054, 6.692, 10.045], [9.224, 6.355, 12.875], [0.326, 8.301, 8.707], [8.278, 10.114, 11.113], [5.387, 7.601, 8.315], [7.51, 8.94, 7.248], [6.152, 0.29, 12.5], [4.829, 6.895, 13.612], [2.685, 3.723, 8.05], [7.8, 0.941, 7.839], [1.659, 6.166, 12.783], [9.202, 10.196, 5.693], [5.615, 1.794, 12.982], [0.176, 9.542, 6.024], [4.466, 6.162, 12.195], [9.549, 5.746, 5.945], [2.843, 1.375, 11.494], [8.683, 7.686, 12.093], [5.148, 8.707, 6.053], [6.307, 1.23, 8.486], [0.181, 9.492, 7.639], [1.674, 8.977, 11.36], [5.565, 5.008, 11.929], [9.493, 8.284, 9.636], [4.58, 7.163, 10.91], [7.322, 5.27, 9.326], [5.132, 10.328, 6.309], [8.161, 5.119, 12.756], [1.743, 5.409, 6.11], [5.978, 4.854, 8.551], [0.141, 5.926, 12.14], [0.517, 6.892, 7.916], [3.29, 1.779, 9.962], [5.153, 6.459, 15.248], [0.481, 6.482, 6.342], [0.49, 7.967, 5.557], [2.345, 2.781, 5.624], [3.814, 0.568, 5.764], [9.772, 1.508, 16.078], [1.569, 8.507, 9.78], [1.6, 5.415, 14.182], [2.765, 4.144, 6.479], [6.256, 7.944, 6.984], [7.648, 4.169, 10.465], [6.024, 9.139, 10.358], [8.501, 5.274, 8.221], [3.76, 6.809, 16.026], [6.557, 0.323, 5.647], [7.849, 10.387, 6.577], [6.694, 10.399, 11.035], [0.153, 9.51, 11.675], [1.267, 0.123, 5.452], [0.87, 2.618, 9.465], [5.297, 0.058, 7.935], [2.272, 2.344, 8.795], [1.971, 1.234, 7.665], [5.749, 4.013, 7.161], [7.004, 6.656, 6.366], [9.278, 8.831, 11.146], [10.487, 2.734, 23.989], [2.694, 1.039, 20.809], [7.11, 2.793, 18.086], [1.385, 6.184, 20.293], [2.323, 10.274, 16.119], [4.089, 4.482, 24.416], [2.647, 7.981, 22.894], [5.238, 6.231, 23.982], [8.218, 1.371, 14.86], [6.06, 8.989, 18.646], [10.458, 4.278, 16.185], [10.485, 6.233, 23.997], [6.487, 6.232, 22.397], [6.529, 0.981, 24.363], [1.047, 2.34, 20.07], [3.417, 9.66, 19.044], [9.338, 7.984, 24.424], [7.611, 0.896, 20.675], [9.341, 0.99, 24.424], [10.509, 0.667, 20.687], [9.338, 4.482, 24.419], [5.236, 9.728, 23.987], [2.81, 1.387, 17.236], [1.237, 9.726, 22.412], [4.794, 1.304, 16.996], [5.771, 3.054, 16.434], [8.573, 10.242, 18.158], [1.28, 4.484, 24.362], [8.707, 7.791, 17.174], [8.115, 8.278, 20.746], [9.854, 2.872, 19.13], [3.765, 9.73, 22.6], [10.648, 8.843, 19.357], [2.413, 7.932, 20.743], [3.995, 4.213, 19.405], [9.016, 2.734, 22.6], [1.281, 0.983, 24.362], [7.902, 7.983, 22.89], [0.804, 7.077, 16.723], [4.089, 7.981, 24.414], [10.488, 9.732, 23.999], [9.628, 6.208, 16.316], [9.016, 9.735, 22.613], [3.761, 6.232, 22.598], [9.084, 3.218, 17.33], [1.244, 2.732, 22.406], [2.325, 4.367, 20.77], [10.161, 5.941, 19.65], [1.235, 6.236, 22.41], [3.768, 2.73, 22.605], [6.53, 4.488, 24.362], [7.121, 2.754, 20.106], [4.09, 0.979, 24.418], [9.022, 9.918, 20.078], [2.38, 2.961, 18.606], [4.418, 4.059, 17.46], [7.828, 4.399, 20.784], [7.903, 0.984, 22.896], [2.733, 10.195, 11.571], [9.014, 6.234, 22.609], [6.529, 7.978, 24.358], [7.278, 9.08, 17.071], [7.9, 4.484, 22.89], [1.688, 9.824, 20.205], [5.236, 2.731, 23.994], [1.302, 0.672, 18.52], [6.49, 2.738, 22.412], [9.333, 1.785, 13.34], [1.279, 7.984, 24.372], [6.49, 9.727, 22.405], [2.651, 4.481, 22.889], [2.652, 0.98, 22.891], [5.285, 5.749, 19.453], [4.22, 7.535, 18.352], [0.745, 2.822, 14.254], [2.408, 2.638, 15.747], [6.075, 7.652, 15.935], [5.725, 1.798, 14.564], [8.41, 5.114, 17.524], [10.792, 9.486, 17.066], [7.713, 3.083, 15.664], [4.426, 9.729, 14.826], [5.15, 2.593, 19.968], [2.295, 5.018, 16.51], [2.984, 5.525, 12.054], [5.584, 4.914, 15.272], [5.092, 10.571, 20.283], [7.365, 10.156, 15.412], [2.641, 5.845, 18.719], [7.847, 6.312, 19.57], [9.604, 2.052, 10.804]]}, "run_times": ["melt and quench of 2 cells with the learned potential PET-MAD, 64 runs (163 atoms): 2,052 to 6,384 s each on 4 vCPUs (AMD EPYC, Intel Xeon).", "r²SCAN relaxation, 128 runs (163 atoms): 150 to 1,364 s each on 16 vCPUs (AMD EPYC, Intel Xeon).", "HSE06 single point, 4 runs (163 atoms): 572 to 714 s each on 16 vCPUs (AMD EPYC)."]}